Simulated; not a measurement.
{"molecule": "BH3(NCMe)", "what": "The cross section and rate for the ionisation of (acetonitrile)trihydridoboron by electrons, with its polarisability, in the gas", "formula": "C2H6BN", "ligands": {"NCMe": "acetonitrile"}, "about": "Each species is calculated as one molecule in vacuum, in its lowest form found. Molecules are chosen to fill series, and some have never been made.", "series": ["The ions of MH3(NCMe), in the gas", "The ions of B(NCMe)X3, in the gas", "The ions of BH3L (L neutral), in the gas"], "method": {"structure": "The lowest form found of the neutral, a singlet, from starts that the learned potential OrbMol-v2 proposed. It was relaxed in ωB97X-D3(BJ), in PySCF.", "cross_section": "The binary-encounter-Bethe (BEB) model of Kim and Rudd (Phys. Rev. A 50, 3954), a formula with no fitted constant, on the binding and kinetic energies of Hartree–Fock orbitals from PySCF 2.15.1. Those are in def2-TZVP. The level with the largest share (100%) of the orbital that ωB97X-D3(BJ)'s ion lacks is moved to ωB97M-V's vertical ionisation energy, as is any that lies above that, and the others keep Hartree–Fock's energies, which are often too deep. The rates depend strongly on those levels, so they're rougher than the peak. It's the total over all the ions that a collision gives, but leaves out excitation followed by autoionisation. Orbitals of like energies are listed together.", "on_G₀W₀'s_levels": "The same sum, on ωB97X-D3(BJ)'s orbitals in that basis, with their binding energies from PySCF's G₀W₀ (density-fitted, by analytic continuation), and with no level moved. Each estimates a band of the photoelectron spectrum, without spin–orbit coupling, though beyond about 20 eV a real band often breaks up into satellites. Levels that DFT puts deeper than 40 eV only keep DFT's energies, and are marked so. A level's make-up is Löwdin's, in the free atoms' orbitals.", "dipole_and_polarisability": "ωB97M-V without its VV10 term, in PySCF, with all electrons in x2c-TZVPPall and diffuse functions. The polarisability is the electronic part alone, from the dipole in small static fields."}, "checks_against_measurements": ["On 13 measured peak cross sections of main-group molecules (etchants, CO2 and halides of Si, Ga, Ge and Sn), BEB on Hartree–Fock's levels is off by a mean of 1.54 Å² (20.6%), and it misses the limits that were set beforehand (20% in values, 50% in their differences, and 85% of those with the right sign). Its mean signed error is -9.8%, and its largest is 3.71 Å². Its differences between related molecules are 38% off, and 10 of the 11 that are clearly not zero have the right sign. On those 13, BEB on G₀W₀'s levels is off by 22.7%, and misses the limits too. On 7 more (alcohols, oxides of nitrogen and C2H2), which are too few to judge, the two are off by 12.5% and 20.6%, or 16.1% and 19.5% with a rough value for SiMe4.", "The rates, and the cross sections away from the peak, aren't checked.", "On 240 measured photoelectron bands up to 20 eV, of 50 small closed-shell molecules with no metal (matched in order), G₀W₀ is off by a mean of 0.24 eV (1.6%) and at most 1.0 eV, which passes the limit of 3% that was set beforehand. On 58 measured first bands of closed shells, many with heavy atoms, G₀W₀ is off by a mean of 0.15 eV (1.3%) and at most 0.5 eV, which passes the limit of 3% that was set beforehand. Radicals' aren't checked.", "On 16 measured polarisabilities (of hydrides, halides, three metallocenes and OsO4), ωB97M-V is off by a mean of 0.31 Å³ (3.6%), which passes the limit of 6% that was set beforehand, as do its trends. It had no case like this one, so this counts as unchecked."], "vertical_ionisation_energy_eV": {"ωB97M-V": 10.25, "PBE0-D3(BJ)": 10.08, "r²SCAN-D4": 9.96, "B2GP-PLYP-D3(BJ)": 10.26, "CCSD(T)": 10.42}, "Hartree–Fock_orbitals_[binding_eV,kinetic_eV,electrons]": [[10.9, 21.8, 4, "moved to the ionisation energy"], [14.8, 31.0, 2], [15.0, 35.8, 4], [18.2, 27.3, 4], [19.5, 37.9, 2], [22.4, 44.4, 2], [29.5, 38.3, 2], [35.4, 61.2, 2], [204.7, 296.6, 2], [308.4, 435.8, 4], [425.7, 601.9, 2]], "BEB_cross_section_Å²": {"12 eV": 0.548, "15 eV": 1.44, "20 eV": 3.35, "30 eV": 6.33, "50 eV": 8.74, "70 eV": 9.23, "100 eV": 8.94, "200 eV": 7.04, "500 eV": 4.11, "1000 eV": 2.49}, "its_peak": {"eV": 72, "Å²": 9.23}, "BEB_rate_coefficient_for_Maxwellian_electrons_m³_per_s": {"kT = 2 eV": {"value": 2.5e-16, "with_the_methods'_highest_and_lowest_ionisation_energies": [2.3e-16, 3e-16]}, "kT = 3 eV": {"value": 2e-15, "with_the_methods'_highest_and_lowest_ionisation_energies": [1.9e-15, 2.3e-15]}, "kT = 5 eV": {"value": 1.3e-14, "with_the_methods'_highest_and_lowest_ionisation_energies": [1.2e-14, 1.4e-14]}, "kT = 10 eV": {"value": 6.4e-14, "with_the_methods'_highest_and_lowest_ionisation_energies": [6.3e-14, 6.7e-14]}}, "on_G₀W₀'s_levels": {"G₀W₀_levels_[binding_eV,kinetic_eV,electrons,make-up]": [[10.5, 22.0, 4, "47% H 1s, 39% B 2p"], [13.6, 32.0, 2, "43% H 1s, 20% B 2s"], [14.4, 37.4, 4, "48% N 2p, 31% C 2p"], [17.2, 28.1, 4, "62% C 2p, 25% H 1s"], [18.0, 38.5, 2, "56% C 2p"], [19.9, 44.5, 2, "43% N 2p"], [26.1, 39.6, 2, "48% C 2s, 24% H 1s"], [30.6, 62.3, 2, "44% N 2s, 26% C 2s"], [184.4, 296.2, 2, "99% B 1s", "DFT's"], [282.1, 435.3, 4, "99% C 1s", "DFT's"], [394.2, 601.2, 2, "99% N 1s", "DFT's"]], "BEB_cross_section_Å²": {"12 eV": 0.437, "15 eV": 1.42, "20 eV": 3.52, "30 eV": 6.73, "50 eV": 9.29, "70 eV": 9.78, "100 eV": 9.46, "200 eV": 7.44, "500 eV": 4.34, "1000 eV": 2.62}, "its_peak": {"eV": 72, "Å²": 9.78}, "BEB_rate_coefficient_for_Maxwellian_electrons_m³_per_s": {"kT = 2 eV": 2.3e-16, "kT = 3 eV": 1.9e-15, "kT = 5 eV": 1.3e-14, "kT = 10 eV": 6.7e-14}, "agreement": "Its first level, at 10.50 eV, is 2% above ωB97M-V's vertical ionisation energy. Its peak is 6% above that on Hartree–Fock's levels, and its rate at kT = 3 eV is 4% below theirs."}, "in_ωB97M-V": {"dipole_moment_D": 7.6, "mean_polarisability_Å³": 7.85}, "atoms_in_ωB97X-D3(BJ)_Å": "B 0.000 0.000 0.000; H 0.997 -0.513 0.457; H -0.530 -0.655 -0.869; H -0.769 0.404 0.842; C 1.364 3.443 -1.940; C 0.889 2.244 -1.264; N 0.517 1.305 -0.735; H 1.105 3.392 -2.998; H 0.897 4.322 -1.494; H 2.448 3.516 -1.834", "run_times": ["ωB97X-D3(BJ) relaxations of a neutral species, with its vibrations, and its single points in four functionals and with spin–orbit coupling, and its ions at that structure, its Hartree–Fock orbitals and its dipole in small fields, in PySCF (10 atoms): 415 s on 4 vCPUs (AMD EPYC).", "ωB97X-D3(BJ) single points of a neutral and its cation, with the neutral's Hartree–Fock orbitals and G0W0 levels, in PySCF (10 atoms): 23 s on 4 vCPUs (AMD EPYC)."]}